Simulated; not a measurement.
{"formula": "Ba2MgWO6", "space_group": "Fm-3m", "property": "point defect", "of": {"defect": "Mg on W's site"}, "method": {"name": "r²SCAN supercell at one k-point, searched from several starting structures in PBEsol, relaxed in VASP, given its energies by single points in our DFT code, corrected for its size, and set against HSE06's band edges", "program": "VASP 6.6.1 for the supercells' structures, with our DFT code for their energies, our DFT code for the band edges and the permittivity, and pydefect 0.10.1 for the correction", "known_error": "This sort of defect wasn't checked systematically, but donors' levels deeper than 0.1 eV were 0.4 eV from measured ones on average, and anion vacancies' 0.6 eV, and localised holes were up to 0.8 eV too deep; formation energies were 0.5 eV off for Schottky and Frenkel pairs, nearly all in halides, and a like calculation of neutral oxygen vacancies was 0.8 eV off. All those tests but the oxygen vacancies' had VASP's energies for the supercells, and not our DFT code's. The cells weren't relaxed again in our DFT code, which would usually change the energies only slightly. A capture's relaxation and emission peak are more sensitive to that."}, "notes": ["The remaining notes are on the crystal's structure and ground state.", "In a wide-gap oxide of Ti, V, Nb, Ta, Mo or W, the gap in r²SCAN is typically 0 to 15% below the measured edge of absorption, by our tests."], "caution": "Some of these results are doubtful; see the notes after them.", "values": {"host_band_gap_eV": 4.32, "stable_charges": null, "transition_levels": [{"charges": "0/-1", "above_valence_band_eV": null, "below_conduction_band_eV": null}, {"charges": "-1/-2", "above_valence_band_eV": null, "below_conduction_band_eV": null}, {"charges": "-2/-3", "above_valence_band_eV": null, "below_conduction_band_eV": null}, {"charges": "-3/-4", "above_valence_band_eV": 2.37, "below_conduction_band_eV": 1.95, "kind": "hole localised at the defect"}], "formation_energy_with_fermi_level_at_valence_band_top_eV": {"0": null, "-1": null, "-2": null, "-3": 9.2, "-4": 11.57}, "formation_energy_with_fermi_level_in_mid_gap_eV": 2.72, "growth_for_these_energies": {"favours_the_defect": "most", "chemical_potentials_from_elements_at_0_K_eV": {"Mg": -4.85, "W": -9.81}, "in_equilibrium_with": ["O₂ gas at 1000 K and 1 bar", "solid MgO from the Materials Project", "solid BaO from the Materials Project"]}, "opposite_growth": {"chemical_potentials_from_elements_at_0_K_eV": {"Mg": -2.85, "W": 0.0}, "in_equilibrium_with": ["elemental W", "solid Ba₃W₂O₉ from the Materials Project"], "adds_to_formation_energy_eV": 7.81}, "unpaired_electrons": {"0": 4, "-1": 3, "-2": 2, "-3": 1, "-4": 0}, "capture_of_a_carrier": {"charge_before": -3, "captures": "electron", "zero_phonon_line_eV": 1.95, "relaxation_energy_eV": 0.74, "mean_phonon_energy_meV": 51, "huang_rhys_factor": 14.4, "classical_barrier_to_nonradiative_capture_eV": 0.5, "emission_peak_if_radiative_eV": 1.21, "emission_width_at_300_K_eV": 0.53}}, "structure": {"cell": {"a": 8.113}, "sites": [["Ba", "8c", 0.25, 0.25, 0.25], ["Mg", "4a", 0, 0, 0], ["W", "4b", 0.5, 0.5, 0.5], ["O", "24e", 0.262, 0, 0]], "relaxed_in": "r²SCAN", "starting_structure": "a measured one from the Crystallography Open Database"}, "ground_state": {"method": "r²SCAN", "program": "our DFT code", "energy_above_hull_meV_per_atom": 0, "magnetic_order": "none"}, "notes_on_the_results": {"notes": ["Charges from +4 to −4 were calculated, in a supercell of 60 atoms whose images lie 9.9 Å apart. There, at one mean-value k-point, away from Γ, VASP relaxed 36 defect structures with PBEsol, and then, with r²SCAN, the best at each charge that the defect held. A relaxation stops, often at its first step in the second functional, once it is predicted to gain under 4 meV more in the first or 8 meV in the second, and that gain is counted. One that runs out of steps may have up to 50 meV left. The size correction (after Kumagai and Oba) uses a static permittivity of 21.", "Aligned by the mean electrostatic potential, HSE06's valence-band top lies 0.75 eV below r²SCAN's, and its conduction-band bottom 0.36 eV above r²SCAN's, whose gap is 3.21 eV with the supercell's settings. These values leave out spin–orbit coupling, which narrows the ground state's gap by 0.03 eV. Unless it is said below, a deep level stays put while those edges move, so its depth changes by that edge's shift.", "The formation energies and levels are from single points in our DFT code with r²SCAN, at the same k-point, on the structures that VASP relaxed: the perfect cell's and the defect's at charges of +4, +2, +1, 0, −1, −2, −3 and −4, and also as the trapped hole distorts it. The elements' energies are our DFT code's too, as the chemical potentials are. The structures, the spins, the orbitals that decide which states count and the relaxation that follows a capture are VASP's. So are r²SCAN's own gap and band edges above, and the energy by which the perfect crystal traps a carrier, which therefore compares only roughly with the energies here.", "The level (−2/−3) isn't settled, since if the localised hole comes out too deep, it comes out too near the valence band. At the level (−3/−4) the hole is localised on a pair of O that were 2.97 Å apart. Its energy is taken from the orbital that it empties, in the distorted cell with that orbital filled, since r²SCAN would spread it out, and moves with the valence-band top from r²SCAN to HSE06.", "At a charge of −4, it has 6 O at 2.10 Å, where W had 6 O at 1.93 Å. At a charge of −2, with two unpaired electrons and 85% of the atoms' spin on six O, it has 6 O at 2.07 Å, where W had 6 O at 1.93 Å. At a charge of −1, with three unpaired electrons and 86% of the atoms' spin on six O, it has 6 O at 2.05 Å, where W had 6 O at 1.93 Å. At a charge of 0, with four unpaired electrons and 85% of the atoms' spin on six O, it has 6 O at 2.03 to 2.06 Å, where W had 6 O at 1.93 Å. At a charge of +1, with five unpaired electrons and 75% of the atoms' spin on six O, it has 6 O at 2.03 Å, where W had 6 O at 1.93 Å. At a charge of −3 the defect has the localised hole. It is shared by two O, which close from 2.97 to 2.73 Å and hold 44% and 38% of its orbital.", "At a charge of −3 the defect can capture an electron from the conduction-band bottom, which frees 1.95 eV. The atoms then move, by 2.4 amu^½ Å in mass-weighted distance, and give 0.74 eV to phonons, so the emission peaks at 1.21 eV. Of that relaxation, 0.27 eV is the correction for the cell's size, mostly for the ions' polarisation beyond it. The motion and its forces are only those within the cell. By the forces that set off that motion, the phonons' mean energy is 51 meV, and so the Huang–Rhys factor is 14. That makes the band 0.46 eV wide at half its height in the cold, and 0.53 eV at 300 K. The two states' parabolas cross 0.50 eV up, which is the classical barrier to capture without light. Any error in HSE06's gap passes into these energies. Stiff modes rule the phonons' mean energy, so the Huang–Rhys factor is a lower bound. The electron is taken from its band's edge, though by this method it first traps itself in this crystal, by 0.35 eV, which would lower the zero-phonon line by as much. In our tests in GaN, this method's emission peaks were 0.15 to 0.9 eV too low.", "This method gives each carrier all of its band edge's move from r²SCAN to HSE06, or none of it, though a carrier may really take a part. Carriers that several atoms near the defect share are given none, which may leave the calculated state too low at a charge of +1, 0, −1 and −2. Carriers in a wide orbital are given all of it, which raises the calculated state by 4.5 eV at a charge of +4 and 3.0 eV at +2, and may be too much. So the energy at a charge of +4, +2, +1, 0, −1 or −2 turns on that, and isn't settled. That leaves the list of stable charges and the levels (+1/0), (0/−1), (−1/−2) and (−2/−3) unsettled.", "At a charge of +1, but for the move of the valence-band top to HSE06's, holes are bound hardly more deeply than in the perfect crystal, if at all, and may lie on the host. So that charge isn't counted. By this method a hole also traps itself in the perfect crystal, by 0.46 eV, so no more than the rest of its depth binds it to the defect. Whether a charge more positive than 0 is stable isn't known, since that turns on an energy that this method can't give.", "These numbers aren't settled, and are only for information. The charges that came out stable are +1, 0, −1, −2, −3 and −4. With the Fermi level at the valence-band top, the formation energy came out at 7.66 eV at a charge of +4, 6.70 eV at +2, 3.80 eV at +1, 4.46 eV at 0, 5.67 eV at −1 and 7.36 eV at −2. Counted from the valence-band top, the runs put the level (+1/0) at 0.67 eV, the level (0/−1) at 1.21 eV, the level (−1/−2) at 1.69 eV and the level (−2/−3) at 1.85 eV.", "O₂ is taken as no richer than at 1000 K and 1 bar, and all else is at 0 K. With the Fermi level less than 1.43 eV below the conduction-band bottom its energy is below zero, so it would form until it had pushed the Fermi level back.", "The size correction reaches 2.4 eV, so the energy at a charge of −4 is less sure. Each charge's spin was chosen at a k-point that splits degenerate levels, and in PBEsol unless another came close there, so a higher one may be the true one. Only the nearest neighbours are listed, so longer bonds may be left out. In such a compound of W, HSE06's gap may be too wide as well as too narrow, and the levels' depths err with it. The edges' error also passes into the formation energies of charged states, and of those with a shallow or localised carrier."]}, "run_times": {"this_property": ["Our DFT code, HSE06 single point (10 atoms, 4×4×4 k-mesh): 11 s on 16 vCPUs (AMD EPYC).", "Our DFT code, r²SCAN single point with band energies, 2 runs (10 atoms, 5×5×5 k-mesh): 5 s (bands at 16 k-points) and 7 s (bands at 4 k-points) on 4 vCPUs (Intel Xeon).", "Our DFT code, r²SCAN DFPT Γ-point phonons, permittivity and Born charges with their ground state (10 atoms, 4×4×4 k-mesh, further k-points of its own for the field's response): 27 s on 4 vCPUs (AMD EPYC).", "pydefect, finite-size charge corrections, 43 runs: 2 to 4 s each on 4 vCPUs (AMD EPYC), summing to 1.9 min.", "Our DFT code, r²SCAN single point, 10 runs (60 atoms, 1 k-point): from 15 s to 84 s (spin-polarised, charged cell) on 4 vCPUs (Intel Xeon), summing to 5.6 min.", "Its runs, timed or not, include those on the perfect crystal, and any on an element, but not those behind its hull of competing phases."]}}